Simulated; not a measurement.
{"formula": "Hf3Au4Al2", "space_group": "C2/m", "property": "plasma frequency and Fermi velocity", "method": {"name": "r²SCAN", "program": "The DFT code and BoltzTraP2 26.3.1", "known_error": "In our tests on 28 metals, its plasma frequencies missed the measured ones by 13% in the median and were mostly too high, most of all in the magnets Fe and FeSn, at 1.7 and 2.6 times the measured."}, "notes": ["BoltzTraP2 interpolated the bands from 2783 irreducible k-points. The sums over the Fermi surface are at 300 K, without spin–orbit coupling. The plasma frequency is Drude's, unscreened. All electrons are taken to have one mean free path λ, which isn't calculated. Correlations that make electrons heavier are left out."], "structure": {"cell": {"a": 9.979, "b": 4.562, "c": 8.408, "beta": 122.51}, "sites": [["Hf", "2a", 0, 0, 0], ["Hf", "4i", 0.3371, 0, 0.3266], ["Au", "4i", 0.0698, 0, 0.3945], ["Au", "4i", 0.2944, 0, 0.9464], ["Al", "4i", 0.3853, 0, 0.7147]], "relaxed_in": "r²SCAN", "starting_structure": "a calculated one from the Alexandria database"}, "values": {"plasma_frequency_eV": 4.85, "rms_fermi_velocity_1e5_m_per_s": 5.66, "resistivity_times_mean_free_path_1e-16_ohm_m2": 12.4, "lowest_plasma_frequency_eV": 3.22, "highest_plasma_frequency_eV": 7.01, "resistivity_times_mean_free_path_along_best_axis_1e-16_ohm_m2": 6.21, "resistivity_times_mean_free_path_along_worst_axis_1e-16_ohm_m2": 26.1}, "ground_state": {"method": "r²SCAN", "program": "dft", "energy_above_hull_meV_per_atom": 53, "magnetic_order": "none"}, "notes_on_the_results": {"notes": ["The plasma frequency is 7.01 eV along [101], 3.31 at 11° from [10−1] and 3.22 along b, with a root mean square of 4.85. On their own k-mesh, these sums have 0.50 states per eV and atom at the Fermi level.", "The resistivity times λ is 6.21 × 10⁻¹⁶ Ω m² along [101], 23.7 at 11° from [10−1] and 26.1 along b, with a harmonic mean of 12.4."]}, "run_times": {"this_property": ["r²SCAN single point with band energies, 8 runs (9 atoms, 288 k-points): from 10 s (bands at 384 k-points) to 22 s (bands at 1,391 k-points) on 16 vCPUs (AMD EPYC), summing to 2.3 min.", "BoltzTraP2, band interpolation and Boltzmann transport, 4 runs (9 atoms, 5 bands): from 4 s (143 irreducible k-points) to 37 s (2,783 irreducible k-points) on 4 vCPUs (Intel Xeon), summing to 53 s.", "Together these used 40 vCPU-minutes."]}}